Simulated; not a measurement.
{"reaction": "SnMe3(OPh) → SnMe3 + OPh", "what": "Loss of OPh from trimethyl(phenoxo)tin as a radical, in the gas", "ligands": {"Me": "methyl", "OPh": "phenoxo"}, "about": "Each species is calculated as one uncharged molecule in vacuum, in its lowest form found, whatever its form in a real solid, liquid or vapour. Molecules are chosen to fill series, and some have never been made.", "series": ["Loss of OPh from MMe3(OPh) as a radical, in the gas", "Loss of X from SnMe3X as a radical, in the gas"], "method": {"program": "The DFT code, in Gaussian basis sets, with all electrons and scalar relativity (X2C).", "structures": "Shapes, conformers and spins were searched with the learned potential OrbMol-v2. The lowest few of each spin were then relaxed in PBE0-D3(BJ), which also gave the harmonic vibrations. That used x2c-TZVPPall on C and H, and the energies' basis on other atoms.", "energies": "Single points on those structures, each with a search for lower electronic states, in x2c-TZVPPall (quadruple zeta from K on) with added diffuse functions, and with no counterpoise correction. Open shells are unrestricted, and so is a singlet where that lowers it. Each species has the spin that is lowest in ωB97M-V, which is the main method. ωB97M(2) is a double hybrid.", "CCSD(T)": "On restricted Hartree–Fock orbitals, in x2c-TZVPPall, plus MP2's change on going to x2c-QZVPPall with added diffuse functions. Hf to Hg instead have cc-pwCVTZ-PP and cc-pwCVQZ-PP, with core potentials. The valence is correlated, with any shells just under it, and the rest is frozen. It isn't extrapolated to a complete basis.", "thermal_terms": "An ideal gas at 1 bar, of rigid rotors with PBE0-D3(BJ)'s unscaled harmonic vibrations. The entropy of modes under about 100 cm⁻¹ is damped by Grimme's formula. Only one conformer counts, so entropies and free energies of floppy molecules are rough. All the methods share these terms, and the spin–orbit shift.", "charges_and_bond_orders": "Intrinsic charges and spin populations come from the DFT code's own form of intrinsic atomic orbitals, and bond orders are Wiberg–Mayer indices in similar orbitals.", "spin_orbit_coupling": "Its shift is that of self-consistent two-component PBE0, in a triple-zeta basis with spin–orbit core potentials on heavy atoms. A light degenerate radical has its first-order lowering instead, and a free F, Cl or Br atom has its hydride's shift plus that lowering (an atom's from the DFT code's built-in PBE atom)."}, "check_against_measurements": "This reaction counts as unchecked, as the check had too few cases like it. On 36 measured main-group bond enthalpies (nearly all to H, halogens or alkyls, and none of them to Ga or In), ωB97M-V is off by a mean of 10 kJ/mol (3.1%), and passes the marks that were set beforehand.", "check_of_the_search": "Of 139 random reactions that were searched again, with 2.5 times the effort and other random starts, 0 of 263 species and 2 of 32 saddles came out over 4 kJ/mol lower. The largest fall in a barrier was 41 kJ/mol (13%). The reaction enthalpies moved by a mean of 0.1 kJ/mol (0.04%). That leaves out 1 whose repeat hadn't ended.", "products_less_reactants": {"enthalpy_at_298_K_kJ_per_mol": {"ωB97M-V": 288.6, "PBE0-D3(BJ)": 276.7, "r²SCAN-D4": 269.3, "ωB97M(2)": 296.8, "CCSD(T)": 294.0}, "agreement": "The 5 values agree on its sign. They span 27 kJ/mol, or 10% of ωB97M-V's.", "its_parts_kJ_per_mol": {"ωB97M-V electronic energy": 299.6, "spin–orbit shift": -0.4, "PBE0-D3(BJ) zero-point energy": -9.9, "heating to 298 K": -0.7}, "PBE0-D3(BJ)_entropy_at_298_K_J_per_mol_K": 167, "ωB97M-V_Gibbs_energy_at_1_bar_kJ_per_mol": {"298 K": 239, "500 K": 202, "700 K": 165}, "D3(BJ)_dispersion's_part_of_PBE0's_value_kJ_per_mol": 14.0}, "the_broken_bond_in_PBE0-D3(BJ)": {"ligand": "OPh", "distances_Å": {"Sn–O": 2.008}, "bond_order": 0.63, "relaxed_force_constant_N_per_m": 260, "ligand's_intrinsic_charge_e": -0.56, "ligand's_Bader_charge_e": -0.72, "electronic_energy_to_part_the_unrelaxed_fragments_kJ_per_mol": 320, "their_relaxation_afterwards_kJ_per_mol": {"the rest": -12, "the ligand": -22}}, "ceilings_on_the_rate": {"method": "A rough ceiling, as no path was searched: the equilibrium constant, times the rate at which the two products would rejoin if every collision of hard spheres 5 Å across did so, and at most kT/h. A barrier to rejoining, a change of spin or the need to line up makes the real rate lower, perhaps by powers of ten. It's the forward rate alone, in the high-pressure limit, so a small molecule at a reactor's pressure can be far slower, and a surface far faster. The rates aren't checked against measurements, and an error of 10 kJ/mol changes one 8-fold at 300 °C. The methods share their entropies, whose error can be tenfold too, and isn't in the spread.", "200 °C": {"log10_of_the_rate_per_s": {"ωB97M-V": -13.2, "PBE0-D3(BJ)": -11.8, "r²SCAN-D4": -11.0, "ωB97M(2)": -14.0, "CCSD(T)": -13.7}, "spread_across_methods_in_powers_of_ten": 3.0, "in_ωB97M-V": {"set_by": "the products' parting", "ΔH_kJ_per_mol": 287, "log10_of_the_prefactor_of_exp(−ΔH/RT)_per_s": 18.5}}, "300 °C": {"log10_of_the_rate_per_s": {"ωB97M-V": -7.5, "PBE0-D3(BJ)": -6.4, "r²SCAN-D4": -5.8, "ωB97M(2)": -8.3, "CCSD(T)": -8.0}, "spread_across_methods_in_powers_of_ten": 2.5, "in_ωB97M-V": {"set_by": "the products' parting", "ΔH_kJ_per_mol": 286, "log10_of_the_prefactor_of_exp(−ΔH/RT)_per_s": 18.5}}, "400 °C": {"log10_of_the_rate_per_s": {"ωB97M-V": -3.6, "PBE0-D3(BJ)": -2.7, "r²SCAN-D4": -2.1, "ωB97M(2)": -4.2, "CCSD(T)": -4.0}, "spread_across_methods_in_powers_of_ten": 2.1, "in_ωB97M-V": {"set_by": "the products' parting", "ΔH_kJ_per_mol": 285, "log10_of_the_prefactor_of_exp(−ΔH/RT)_per_s": 18.5}}}, "species": [{"species": "SnMe3(OPh)", "name": "trimethyl(phenoxo)tin", "formula": "C9H14OSn", "spin": "singlet", "starts_relaxed": {"by the learned potential": 32, "by DFT, until clearly higher": 3}, "in_PBE0-D3(BJ)": {"bonds_to_the_centre": [{"ligand": "Me", "count": 3, "distances_Å": {"Sn–C": 2.138}, "bond_order": 0.87, "relaxed_force_constant_N_per_m": 216, "ligand's_intrinsic_charge_e": -0.27}, {"ligand": "OPh", "count": 1, "distances_Å": {"Sn–O": 2.008}, "bond_order": 0.63, "relaxed_force_constant_N_per_m": 260, "ligand's_intrinsic_charge_e": -0.56}], "angles_degrees": {"C–Sn–C": [114, 115], "C–Sn–O": [99, 107]}, "centre's_charge_e": {"intrinsic": 1.37, "Bader": 1.8}, "dipole_moment_D": 3.17, "highest_filled_level_eV": -5.96, "orbital_gap_eV": 5.43, "zero_point_energy_kJ_per_mol": 531.3, "entropy_at_298_K_J_per_mol_K": 516, "strongest_harmonic_infrared_bands_[cm⁻¹,km/mol]": [[782, 211], [1314, 190], [1331, 154], [1536, 208], [1664, 148]], "atoms_Å": "Sn 0.000 0.000 0.000; C -1.802 1.034 0.504; H -1.623 1.629 1.399; H -2.097 1.696 -0.311; H -2.610 0.331 0.702; C 1.389 1.165 -1.116; H 1.005 1.370 -2.115; H 1.567 2.108 -0.602; H 2.331 0.624 -1.201; C -0.282 -1.974 -0.767; H 0.632 -2.547 -0.611; H -0.497 -1.935 -1.835; H -1.104 -2.474 -0.257; C -0.611 -1.420 2.951; C -0.987 -2.008 4.150; C -0.147 -1.970 5.250; C 1.082 -1.332 5.134; C 1.466 -0.742 3.944; C 0.623 -0.776 2.829; O 1.045 -0.191 1.703; H -1.285 -1.465 2.103; H -1.949 -2.501 4.218; H -0.443 -2.429 6.184; H 1.753 -1.292 5.985; H 2.422 -0.243 3.848"}}, {"species": "SnMe3", "name": "trimethyltin", "formula": "C3H9Sn", "spin": "doublet", "⟨S²⟩_in_ωB97M-V": 0.752, "starts_relaxed": {"by the learned potential": 16, "by DFT, until clearly higher": 1}, "in_PBE0-D3(BJ)": {"bonds_to_the_centre": [{"ligand": "Me", "count": 3, "distances_Å": {"Sn–C": 2.164}, "bond_order": 0.91, "relaxed_force_constant_N_per_m": 194, "ligand's_intrinsic_charge_e": -0.28}], "angles_degrees": {"C–Sn–C": [108]}, "centre's_charge_e": {"intrinsic": 0.84, "Bader": 1.14}, "centre's_intrinsic_spin_population": 0.81, "dipole_moment_D": 0.38, "highest_filled_level_eV": -5.3, "orbital_gap_eV": 2.93, "zero_point_energy_kJ_per_mol": 280.2, "entropy_at_298_K_J_per_mol_K": 373, "strongest_harmonic_infrared_bands_[cm⁻¹,km/mol]": [[513, 70], [776, 134], [3052, 39], [3145, 23], [3166, 16]], "atoms_Å": "Sn 0.000 0.000 0.000; C 1.465 -0.328 1.559; H 2.473 -0.183 1.174; H 1.284 0.391 2.361; H 1.377 -1.337 1.961; C -1.965 -0.223 0.880; H -2.063 0.494 1.698; H -2.096 -1.230 1.273; H -2.740 -0.026 0.140; C 0.196 2.050 -0.667; H -0.552 2.279 -1.426; H 0.046 2.709 0.191; H 1.188 2.225 -1.080"}}, {"species": "OPh", "name": "phenoxyl radical", "formula": "C6H5O", "smiles": "[O]c1ccccc1", "spin": "doublet", "⟨S²⟩_in_ωB97M-V": 0.799}], "run_times": ["search over shapes, conformers and spins, with the learned potential OrbMol-v2, 3 runs (12 to 25 atoms): 22 to 203 s each on 4 vCPUs (AMD EPYC).", "PBE0-D3(BJ) relaxations and vibrations, in the DFT code (25 atoms): 380 s on 16 vCPUs (AMD EPYC).", "single points in four functionals, with PBE0's charges and bond orders, in the DFT code (25 atoms): 153 s on 16 vCPUs (AMD EPYC).", "PBE0-D3(BJ) relaxations and vibrations, in the DFT code, 2 runs (12 to 13 atoms): 124 to 248 s each on 4 vCPUs (AMD EPYC).", "single points in four functionals, with PBE0's charges and bond orders, in the DFT code, 2 runs (12 to 13 atoms): 102 to 112 s each on 4 vCPUs (AMD EPYC).", "PBE0 single points without and with spin–orbit coupling, in the DFT code (25 atoms): 26 s on 8 vCPUs (AMD EPYC).", "CCSD(T) in a triple-zeta basis, and MP2 in a quadruple-zeta one, in the DFT code (25 atoms): 36 s on one H200.", "PBE0 single points without and with spin–orbit coupling, in the DFT code, 2 runs (12 to 13 atoms): 35 to 41 s each on 4 vCPUs (AMD EPYC).", "CCSD(T) in a triple-zeta basis, and MP2 in a quadruple-zeta one, in the DFT code, 2 runs (12 to 13 atoms): 183 to 214 s each on 16 vCPUs (AMD EPYC).", "PBE0-D3(BJ) single points of the two unrelaxed fragments, in the DFT code (13 atoms): 6 s on 8 vCPUs (AMD EPYC)."]}